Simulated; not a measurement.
{"formula": "Sm5Tl3", "space_group": "I4/mcm", "property": "surface energy and work function", "of": {"face": "(1 1 0)", "terminations": ["2 Sm, with Tl at 1.07 Å beneath it as cut", "Sm2Tl2, with 2 Sm at 1.73 Å beneath it as cut"]}, "method": {"name": "r²SCAN on a slab", "program": "our DFT code", "known_error": "In our r²SCAN tests on four faces of Fe and Ni, work functions were 0.25 to 1.0 eV too low, and Fe's mean surface energy matched measurement; other magnets' are untested."}, "notes": ["The slab was started in the crystal's magnetic order, and no other was tried at the face.", "The surface stress is rough: in our test on one face of a metal, it went from 0.8 to 1.9 N/m with the mesh and the thickness.", "The cut breaks 18.3 Sm–Sm (3.47 to 3.98 Å) and 18.3 Sm–Tl (3.21 to 3.59 Å) bonds per nm², for the two new faces together.", "The slab's two sides differ, so its energy and stress are their means, and any pair of numbers is in the order of the terminations.", "The slab is bare and stoichiometric. A learned potential (PET-OMat) chose its cut and starting positions, from which r²SCAN relaxed it, with its middle held. A reconstruction may have been missed, and no other thickness was tried.", "The values leave out spin–orbit coupling.", "The remaining notes are on the crystal's structure and ground state.", "Sm is calculated as trivalent, with its 4f electrons held in the core, so their moment and levels are left out. Its PAW file is pslibrary's, regenerated with an added f projector that was set by agreement with VASP.", "The ground state's values with spin–orbit coupling are our DFT code's without it, plus the changes that VASP finds in r²SCAN, since our DFT code can't add it with our PAW files that hold 4f electrons in the core."], "caution": "The crystal's structure or ground state is in some doubt; see the notes after the results.", "structure": {"cell": {"a": 12.39, "c": 6.23}, "sites": [["Sm", "4b", 0, 0.5, 0.25], ["Sm", "16k", 0.0851, 0.217, 0], ["Tl", "4a", 0, 0, 0.25], ["Tl", "8h", 0.1599, 0.6599, 0]], "relaxed_in": "r²SCAN", "starting_structure": "a calculated one from the Materials Project", "slab": {"atoms": 32, "thickness_A": 17.5, "surface_cell": {"a": 6.23, "b": 9.3, "gamma": 70.4}}}, "values": {"mean_surface_energy_J_per_m2": 1.11, "work_function_eV": [3.07, 3.65], "mean_tensile_surface_stress_averaged_over_directions_N_per_m": 0.6, "outer_atoms_move_out_from_slab_middle_A": [{"Sm": -0.17}, {"Sm": -0.01, "Tl": -0.23}]}, "ground_state": {"method": "r²SCAN", "program": "our DFT code", "energy_above_hull_meV_per_atom": 0, "magnetic_order_without_4f_moments": "ferromagnetic", "kind_of_order_is_decided_in_this_method": false}, "notes_on_the_results": {"notes": ["The remaining notes are on the crystal's structure and ground state.", "Learned potentials relaxed some other structures of this formula and put them higher, and DFT didn't calculate them, so one may still be lower.", "The magnetic order is undecided, since the lowest states are too close to rank with confidence. DFT often gives a metal weak moments, outside its 4f shells, that the real one lacks, so this one's may not be real. In the real crystal, ordered 4f spins can induce such weak moments, and set their order."]}, "run_times": {"this_property": ["The learned potential PET-OMat, first guess at the structure, which DFT may not use (16 atoms): 8 s on 4 vCPUs (AMD EPYC).", "The learned potential PET-OMat, screening and relaxations of candidate slabs, 3 runs (at most 96 atoms): from 63 s (1 face) to 6.0 min (12 faces) on 16 vCPUs, summing to 8.8 min.", "Our DFT code, r²SCAN relaxation in a fixed cell, 4 runs (spin-polarised, cell with vacuum): from 2.6 min (32 atoms, 18 k-points, 5 steps) to 19 min (64 atoms, 18 k-points, 6 steps) on 16 vCPUs (AMD EPYC), summing to 49 min.", "Our DFT code, r²SCAN single point, 7 runs (spin-polarised): from 2.8 min (16 atoms, 432 k-points) to 9.8 min (32 atoms, 81 k-points, cell with vacuum) on 16 vCPUs (AMD EPYC), summing to 37 min.", "Our DFT code, r²SCAN single point, with its SCF unconverged, 2 runs (64 atoms, 36 k-points, spin-polarised, cell with vacuum): 75 min to 2.8 h each on 32 vCPUs (AMD EPYC).", "Our DFT code, r²SCAN single point, out of memory (64 atoms, 36 k-points, spin-polarised, cell with vacuum): 5 s on 32 vCPUs (AMD EPYC).", "Together these used 156 vCPU-hours.", "These runs were for 4 cuts of its faces together."]}}